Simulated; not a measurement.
{"formula": "GdRu2P2", "space_group": "I4/mmm", "property": "surface energy and work function", "of": {"face": "(0 0 1)", "terminations": ["P, with 2 Ru at 1.18 Å beneath it as cut", "Gd, with P at 1.23 Å beneath it as cut"]}, "method": {"name": "r²SCAN on a slab", "program": "dft", "known_error": "In our r²SCAN tests on four faces of Fe and Ni, work functions were 0.25 to 1.0 eV too low, and Fe's mean surface energy matched measurement; other magnets' are untested."}, "notes": ["The slab was started in the crystal's magnetic order, and no other was tried at the face.", "The surface stress is rough: in our test on one face of a metal, it went from 0.8 to 1.9 N/m with the mesh and the thickness.", "The moments are sizes, for each element's outermost atoms, however deep those lie. Each is within a sphere whose radius is about 0.4 of its atom's shortest bond, so a change in that bond at the face changes the value by that alone.", "The cut breaks 24.5 Gd–P (3.11 Å), 24.5 Gd–Ru (3.15 Å) and 6.1 P–P (2.47 Å) bonds per nm², for the two new faces together.", "The slab's two sides differ, so its energy and stress are their means, and any pair of numbers is in the order of the terminations.", "The slab is bare and stoichiometric. A learned potential (PET-OMat, with Tb for Gd) chose its cut and starting positions, from which r²SCAN relaxed it, with its middle held. A reconstruction may have been missed, and no other thickness was tried.", "The remaining notes are on the crystal's structure and ground state.", "r²SCAN can choose the wrong magnetic order in a metal."], "structure": {"cell": {"a": 4.037, "c": 9.676}, "sites": [["Gd", "2a", 0, 0, 0], ["Ru", "4d", 0, 0.5, 0.25], ["P", "4e", 0, 0, 0.3724]], "relaxed_in": "r²SCAN", "starting_structure": "a calculated one from the Materials Project", "slab": {"atoms": 20, "thickness_A": 19.4, "surface_cell": {"a": 4.04, "b": 4.04, "gamma": 90.0}}}, "values": {"mean_surface_energy_J_per_m2": 1.2, "work_function_eV": [4.95, 2.84], "mean_tensile_surface_stress_averaged_over_directions_N_per_m": 0.6, "outer_atoms_move_out_from_slab_middle_A": [{"P": -0.12}, {"Gd": -0.21}], "moment_within_spheres_of_topmost_atoms_μB": [{"Gd": 7.04}, {"Gd": 7.11}], "their_moment_within_spheres_in_the_crystal_μB": [{"Gd": 7.07}, {"Gd": 7.07}]}, "ground_state": {"method": "r²SCAN", "program": "dft", "energy_above_hull_meV_per_atom": 0, "magnetic_order": "antiferromagnetic"}, "notes_on_the_results": {"notes": ["Another cut of this face gives 1.22 J/m²."]}, "run_times": {"this_property": ["The learned potential PET-OMat, first guess at the structure, which DFT may not use (10 atoms): 9 s on 4 vCPUs (AMD EPYC).", "The learned potential PET-OMat, screening and relaxations of candidate slabs, 3 runs (at most 96 atoms): from 38 s (1 face) to 2.3 min (13 faces) on 16 vCPUs (AMD EPYC), summing to 3.7 min.", "r²SCAN relaxation in a fixed cell, 4 runs (spin-polarised, cell with vacuum): from 47 s (20 atoms, 81 k-points, 5 steps) to 3.5 min (50 atoms, 27 k-points, 6 steps) on 16 vCPUs, summing to 8.3 min.", "r²SCAN single point, 8 runs (spin-polarised): from 28 s (10 atoms, 1,372 k-points) to 6.2 min (50 atoms, 56 k-points, cell with vacuum) on 16 vCPUs, summing to 15 min.", "Together these used 7.2 vCPU-hours.", "These runs were for 4 cuts of its faces together."]}}